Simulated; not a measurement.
{"formula": "Cu5Ge", "space_group": "R32", "property": "electric field gradients and quadrupole couplings", "method": {"name": "r²SCAN", "program": "dft", "known_error": "In our tests on 74 crystals, 83 quadrupole couplings of various elements lay typically 10% from the measured ones, and within 25% four times in five, though small ones can be far off."}, "notes": ["The gradients are for atoms at rest. Vzz is the tensor's principal value of largest size. A coupling is the size of eQVzz/h, for the isotope's tabulated quadrupole moment Q (Stone, IAEA, INDC(NDS)-0833, 2021). A site's number counts its element's sites in the structure's order."], "caution": "Some of these results are doubtful; see the notes after them.", "structure": {"cell": {"a": 4.46, "c": 12.546}, "sites": [["Cu", "6c", 0, 0, 0.1667], ["Cu", "9d", 0.3321, 0, 0], ["Ge", "3b", 0, 0, 0.5]], "relaxed_in": "r²SCAN", "starting_structure": "a calculated one, made by putting other elements into a structure from the Materials Project or the Crystallography Open Database and relaxing it with the learned potential PET-OMat"}, "values": {"sites": {"Cu1": {"Vzz_1e21_V_per_m2": -1.75, "asymmetry": 0.0, "Vzz_axis": "along c", "isotope": "63Cu", "quadrupole_coupling_size_MHz": 9.28, "highest_NQR_line_MHz": 4.64}, "Cu2": {"Vzz_1e21_V_per_m2": 2.22, "asymmetry": 0.09, "Vzz_axis": "at 17° to its shortest bond (to Ge)", "isotope": "63Cu", "quadrupole_coupling_size_MHz": 11.8, "highest_NQR_line_MHz": 5.91}, "Ge": {"Vzz_1e21_V_per_m2": null}}}, "ground_state": {"method": "r²SCAN", "program": "dft", "energy_above_hull_meV_per_atom": 9, "magnetic_order": "none"}, "notes_on_the_results": {"notes": ["In 10²¹ V/m², Vzz comes out as −0.5 (asymmetry 0.00) at Ge. That isn't given as a value, since it changes much with the k-points.", "At Cu1, a coarser mesh of k-points changes the gradient by 19%.", "By Löwdin's projections, Cu1's d orbitals hold 9.77 electrons, and dxy + dx²−y² − (dxz + dyz)/2 − dz² is −0.02, with z along the axis of Vzz; Cu2's d orbitals hold 9.78 electrons, and dxy + dx²−y² − (dxz + dyz)/2 − dz² is +0.04, with z along the axis of Vzz. These counts move charge from anions to cations, so they compare only between sites with like neighbours, and to about 0.03 electron. A positive imbalance makes Vzz more positive, but uneven p orbitals, which aren't counted, often outweigh it."]}, "run_times": {"this_property": ["r²SCAN single point with electric field gradients (6 atoms, 18×18×18 k-mesh): 22 s on 16 vCPUs (AMD EPYC).", "r²SCAN single point with electric field gradients (6 atoms, 14×14×14 k-mesh): 35 s on 4 vCPUs (AMD EPYC).", "r²SCAN single point (6 atoms, 11×11×11 k-mesh): 28 s on 4 vCPUs (AMD EPYC).", "Together these used 10 vCPU-minutes."]}}